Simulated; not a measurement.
{"formula": "NiCo2S4", "space_group": "P4_122", "property": "magnetic ground state among collinear orders", "method": {"name": "r²SCAN", "program": "dft", "known_error": "On metals of V to Ni other than oxides and halides in our tests, it told rightly whether a magnet has a net moment or is an antiferromagnet in 82 of 96, made strong magnets' net moments 14% too large on average, and gave moments to 13 of 22 that have no magnetic order. Its competing phases and elements may have used any of our builds. Put on one zero, their energies agreed within 0.13 meV per atom in nine of ten, but about one magnetic run in fifty ended in another state."}, "notes": ["The moments are spins alone, and a site's is that within a sphere whose radius is about 0.4 of its atom's shortest bond.", "A label such as Co1 counts that element's sites, in the structure's order.", "Moments that are too large can reverse the polarisation's sign, as they do in iron.", "In our tests r²SCAN made most magnetic metals' net moments too large, a few by over half. A weak moment can be several times too large, and even a large one may not be real.", "Without a U, r²SCAN can turn an insulating sulfide or selenide with moments into a metal, as r²SCAN did GaV₄S₈ in our tests, though most such metals had no gap in HSE06 either."], "caution": "Some of these results are doubtful; see the notes after them.", "values": {"magnetic_order": "ferrimagnetic", "kind_of_order_is_decided_in_this_method": true, "net_moment_μB_per_formula_unit": 1.66, "magnetisation_T": 0.18, "site_moments_μB": {"Ni": -0.61, "Co1": 0.08, "Co2": 1.91, "S2": 0.03}, "spin_polarisation_at_fermi_level_percent": -35, "list_of_orders": [{"order": "parallel spins on Co2 with Ni opposed", "energy_meV_per_magnetic_atom": 0}, {"order": "spins opposed in all of the Co2–Co2 pairs at 4.09 Å (0.5 μB on Ni)", "energy_meV_per_magnetic_atom": 31}, {"order": "spins opposed in half of the Co2–Co2 pairs at 4.09 Å", "energy_meV_per_magnetic_atom": 31}, {"order": "spins opposed in all of the Co2–Co2 pairs at 4.09 Å", "energy_meV_per_magnetic_atom": 33}]}, "structure": {"cell": {"a": 6.681, "c": 9.467}, "sites": [["Ni", "4a", 0, 0.2525, 0], ["Co", "4b", 0.5, 0.251, 0], ["Co", "4c", 0.2496, 0.2496, 0.375], ["S", "8d", 0.02, 0.2538, 0.7584], ["S", "8d", 0.2549, 0.4818, 0.9879]], "relaxed_in": "r²SCAN", "starting_structure": "a calculated one from the Open Quantum Materials Database"}, "ground_state": {"method": "r²SCAN", "program": "dft", "energy_above_hull_meV_per_atom": 39}, "notes_on_the_results": {"notes": ["By their coarse meshes of k-points, the list's energies can be several meV off.", "The polarisation is averaged over about 0.1 eV, and is negative since it favours the minority spin.", "The crystal lies 39 meV per atom above another structure of this formula, one from the Materials Project in space group Fd-3m.", "Spins are parallel out to 3.36 Å, and opposed in all of the Co2–Ni pairs at 3.90 Å and in all at 3.93 Å.", "This is the lowest state found from 20 collinear starts. The list's distances and energies, per magnetic atom, are from rougher runs with fewer k-points, on the structure relaxed from parallel spins. With the two compared states relaxed and with the full k-points, the best other state whose large spins aren't parallel lies 30 meV per magnetic atom higher. The list leaves out further states, from +34 up. The atoms that count as magnetic here are all of the Ni and half of the Co.", "It isn't a half-metal: the majority spin has a gap of 0.30 eV, but the Fermi level lies 0.26 eV below it."]}}